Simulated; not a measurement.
{"formula": "Rb3Nd2AcSe6", "space_group": "C2/m", "property": "band gap", "method": {"name": "HSE06, without phonons or spin–orbit coupling, but for the values that name the coupling", "program": "our DFT code", "known_error": "In our tests on six semiconductors with 4f electrons in the core, HSE06's gap was narrower than the measured one, mostly an edge of absorption, by 0.35 eV on average and by up to 0.6."}, "notes": ["Real 4f levels can lie within the gap, and absorb light below it.", "Coordinates of k are in the reciprocal axes of the conventional cell.", "The remaining notes are on the crystal's structure and ground state.", "Nd is calculated as trivalent, with its 4f electrons held in the core, so their moment and levels are left out. Its PAW file is pslibrary's, regenerated with an added f projector that was set by agreement with VASP.", "The ground state's values with spin–orbit coupling are our DFT code's without it, plus the changes that VASP finds in r²SCAN, since our DFT code can't add it with our PAW files that hold 4f electrons in the core."], "caution": "The crystal's structure or ground state is in some doubt; see the notes after the results.", "structure": {"cell": {"a": 7.653, "b": 13.256, "c": 8.313, "beta": 107.89}, "sites": [["Rb", "2a", 0, 0, 0], ["Rb", "4g", 0, 0.3351, 0], ["Nd", "4h", 0, 0.1669, 0.5], ["Ac", "2d", 0, 0.5, 0.5], ["Se", "4i", 0.2239, 0, 0.7056], ["Se", "8j", 0.2411, 0.3277, 0.7061]], "relaxed_in": "r²SCAN+rVV10", "starting_structure": "a calculated one from the Alexandria database"}, "values": {"band_gap_eV": 2.87, "gap_type": "indirect", "valence_top_at": "Γ", "conduction_bottom_at": "zone-boundary point k = (0, 1, 0)", "least_direct_gap_eV": 3.18, "least_direct_gap_at": "zone-boundary point k = (0, 1, 0)", "band_gap_with_spin_orbit_eV": 2.71, "least_direct_gap_with_spin_orbit_eV": 3.11}, "ground_state": {"method": "r²SCAN+rVV10", "program": "our DFT code", "energy_above_hull_meV_per_atom": 5, "band_gap_eV": 2.39, "band_gap_with_spin_orbit_eV": 2.24, "magnetic_order_without_4f_moments": "none"}, "notes_on_the_results": {"notes": ["The gap with spin–orbit coupling is HSE06's, less the 0.16 eV that the coupling takes from the gap in VASP's r²SCAN on this structure. That is only an estimate, and may be too wide, since VASP's band edges weren't searched for. The least direct gap with it is estimated in the same way. The coupling can't be added in our DFT code, since our PAW files with 4f electrons in the core are only scalar-relativistic.", "The remaining notes are on the crystal's structure and ground state.", "The ground state's band edges weren't searched for again with spin–orbit coupling, so its gap with that may be too wide."]}, "run_times": {"this_property": ["Our DFT code, HSE06 single point with band energies (12 atoms, 3×3×3 k-mesh, bands at 5 k-points): 3.3 min on 32 vCPUs (Intel Xeon)."]}}